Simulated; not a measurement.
{"formula": "Li3VO4", "space_group": "Pmn2_1", "property": "infrared spectrum", "method": {"name": "r²SCAN, from the harmonic vibrations at Γ and the Born charges", "program": "dft", "known_error": "In our tests of r²SCAN on 200 measured infrared and Raman lines of 41 crystals, half of the frequencies were within 1.6% and nine in ten within 7%, soft ones worst, but no intensity was compared with a measurement."}, "notes": ["By symmetry, the optical modes are 10A2, seen in Raman spectra alone; and 13A1 + 9B1 + 13B2, seen in both Raman and infrared spectra.", "Only a few kinds of bond are examined in naming a mode's motion, so it may also stretch others.", "The lines are at their harmonic, transverse frequencies. Stability away from Γ wasn't calculated. Intensities are areas, averaged over directions and for a mole of the formula as it's written. A relative one has the largest as 100, and is null where symmetry forbids the line. Brackets give the direction of the field that is absorbed. Only the main shares of the kinetic energy are given.", "The remaining notes are on the crystal's structure and ground state.", "In a chromate or an alkali metal's vanadate, the gap in r²SCAN can be too wide, as four were by 15 to 23% in our tests."], "caution": "Some of these results are doubtful; see the notes after them.", "structure": {"cell": {"a": 6.286, "b": 5.413, "c": 4.923}, "sites": [["Li", "2a", 0, 0.1675, 0], ["Li", "4b", 0.2475, 0.3322, 0.4996], ["V", "2a", 0, 0.8303, 0.4907], ["O", "2a", 0, 0.1313, 0.5988], ["O", "2a", 0, 0.8274, 0.1436], ["O", "4b", 0.2247, 0.6802, 0.6005]], "relaxed_in": "r²SCAN", "starting_structure": "a measured one from the Crystallography Open Database"}, "values": {"infrared_active_lines": 35, "strongest_line_cm-1": 796, "its_intensity_km_per_mol": 889, "total_intensity_km_per_mol": 4747, "highest_polar_longitudinal_frequency_cm-1": 940, "lines": [{"frequency_cm-1": 145, "symmetry": "A2", "relative_intensity": null, "raman_active": true, "kinetic_energy": "O 49%, V 43%", "motion": "shifts VO₄ groups"}, {"frequency_cm-1": 162, "symmetry": "A1 (∥ c)", "relative_intensity": 0, "raman_active": true, "kinetic_energy": "V 50%, O 44%", "motion": "shifts VO₄ groups"}, {"frequency_cm-1": 172, "symmetry": "B2 (∥ b)", "relative_intensity": 0, "raman_active": true, "kinetic_energy": "V 55%, O 42%", "motion": "shifts VO₄ groups"}, {"frequency_cm-1": 188, "symmetry": "A2", "relative_intensity": null, "raman_active": true, "kinetic_energy": "O 76%, Li 24%", "motion": "turns VO₄ groups"}, {"frequency_cm-1": 223, "symmetry": "A1 (∥ c)", "relative_intensity": 0, "raman_active": true, "kinetic_energy": "O 75%, Li 20%", "motion": "turns VO₄ groups"}, {"frequency_cm-1": 242, "symmetry": "B1 (∥ a)", "relative_intensity": 0, "raman_active": true, "kinetic_energy": "O 85%, Li 15%", "motion": "turns VO₄ groups"}, {"frequency_cm-1": 246, "symmetry": "B2 (∥ b)", "relative_intensity": 0, "raman_active": true, "kinetic_energy": "O 89%", "motion": "turns VO₄ groups"}, {"frequency_cm-1": 252, "symmetry": "A2", "relative_intensity": null, "raman_active": true, "kinetic_energy": "O 80%", "motion": "turns VO₄ groups"}, {"frequency_cm-1": 298, "symmetry": "B1 (∥ a)", "relative_intensity": 0, "raman_active": true, "kinetic_energy": "O 82%", "motion": "turns VO₄ groups"}, {"frequency_cm-1": 302, "symmetry": "A2", "relative_intensity": null, "raman_active": true, "kinetic_energy": "Li 52%, O 48%"}, {"frequency_cm-1": 323, "symmetry": "B2 (∥ b)", "relative_intensity": 0, "raman_active": true, "kinetic_energy": "Li 64%, O 36%"}, {"frequency_cm-1": 328, "symmetry": "B1 (∥ a)", "relative_intensity": 0, "raman_active": true, "kinetic_energy": "O 64%, Li 25%"}, {"frequency_cm-1": 345, "symmetry": "A1 (∥ c)", "relative_intensity": 0, "raman_active": true, "kinetic_energy": "O 71%, Li 28%"}, {"frequency_cm-1": 359, "symmetry": "B2 (∥ b)", "relative_intensity": 10, "raman_active": true, "kinetic_energy": "Li 48%, O 31%, V 22%"}, {"frequency_cm-1": 361, "symmetry": "A1 (∥ c)", "relative_intensity": 33, "raman_active": true, "kinetic_energy": "Li 65%, V 21%"}, {"frequency_cm-1": 369, "symmetry": "A2", "relative_intensity": null, "raman_active": true, "kinetic_energy": "Li 56%, O 40%"}, {"frequency_cm-1": 376, "symmetry": "B1 (∥ a)", "relative_intensity": 0, "raman_active": true, "kinetic_energy": "O 50%, Li 41%"}, {"frequency_cm-1": 379, "symmetry": "A1 (∥ c)", "relative_intensity": 0, "raman_active": true, "kinetic_energy": "Li 76%, O 21%"}, {"frequency_cm-1": 396, "symmetry": "A1 (∥ c)", "relative_intensity": 44, "raman_active": true, "kinetic_energy": "O 58%, Li 34%", "motion": "bends VO₄ groups"}, {"frequency_cm-1": 397, "symmetry": "B2 (∥ b)", "relative_intensity": 1, "raman_active": true, "kinetic_energy": "O 58%, Li 34%", "motion": "bends VO₄ groups"}, {"frequency_cm-1": 406, "symmetry": "B1 (∥ a)", "relative_intensity": 24, "raman_active": true, "kinetic_energy": "Li 81%, O 17%"}, {"frequency_cm-1": 410, "symmetry": "A2", "relative_intensity": null, "raman_active": true, "kinetic_energy": "Li 64%, O 35%"}, {"frequency_cm-1": 413, "symmetry": "B2 (∥ b)", "relative_intensity": 0, "raman_active": true, "kinetic_energy": "O 62%, Li 38%", "motion": "bends VO₄ groups"}, {"frequency_cm-1": 419, "symmetry": "A1 (∥ c)", "relative_intensity": 3, "raman_active": true, "kinetic_energy": "Li 55%, O 43%"}, {"frequency_cm-1": 430, "symmetry": "B2 (∥ b)", "relative_intensity": 10, "raman_active": true, "kinetic_energy": "Li 60%, O 37%"}, {"frequency_cm-1": 433, "symmetry": "B1 (∥ a)", "relative_intensity": 20, "raman_active": true, "kinetic_energy": "Li 90%"}, {"frequency_cm-1": 433, "symmetry": "A1 (∥ c)", "relative_intensity": 6, "raman_active": true, "kinetic_energy": "O 62%, Li 35%", "motion": "bends VO₄ groups"}, {"frequency_cm-1": 451, "symmetry": "A2", "relative_intensity": null, "raman_active": true, "kinetic_energy": "Li 69%, O 29%"}, {"frequency_cm-1": 453, "symmetry": "B1 (∥ a)", "relative_intensity": 28, "raman_active": true, "kinetic_energy": "Li 56%, O 43%"}, {"frequency_cm-1": 455, "symmetry": "A2", "relative_intensity": null, "raman_active": true, "kinetic_energy": "Li 67%, O 33%"}, {"frequency_cm-1": 456, "symmetry": "A1 (∥ c)", "relative_intensity": 0, "raman_active": true, "kinetic_energy": "Li 84%, O 16%"}, {"frequency_cm-1": 464, "symmetry": "B2 (∥ b)", "relative_intensity": 64, "raman_active": true, "kinetic_energy": "Li 77%, O 22%"}, {"frequency_cm-1": 469, "symmetry": "B2 (∥ b)", "relative_intensity": 4, "raman_active": true, "kinetic_energy": "Li 72%, O 24%"}, {"frequency_cm-1": 471, "symmetry": "A2", "relative_intensity": null, "raman_active": true, "kinetic_energy": "Li 54%, O 45%"}, {"frequency_cm-1": 478, "symmetry": "B1 (∥ a)", "relative_intensity": 9, "raman_active": true, "kinetic_energy": "Li 61%, O 39%"}, {"frequency_cm-1": 482, "symmetry": "A1 (∥ c)", "relative_intensity": 7, "raman_active": true, "kinetic_energy": "Li 79%, O 18%"}, {"frequency_cm-1": 513, "symmetry": "B2 (∥ b)", "relative_intensity": 0, "raman_active": true, "kinetic_energy": "Li 73%, O 20%"}, {"frequency_cm-1": 796, "symmetry": "B1 (∥ a)", "relative_intensity": 100, "raman_active": true, "kinetic_energy": "O 64%, V 36%", "motion": "stretches V–O antisymmetrically"}, {"frequency_cm-1": 801, "symmetry": "A1 (∥ c)", "relative_intensity": 86, "raman_active": true, "kinetic_energy": "O 67%, V 31%", "motion": "stretches V–O antisymmetrically"}, {"frequency_cm-1": 809, "symmetry": "A1 (∥ c)", "relative_intensity": 8, "raman_active": true, "kinetic_energy": "O 64%, V 35%", "motion": "stretches V–O antisymmetrically"}, {"frequency_cm-1": 825, "symmetry": "B2 (∥ b)", "relative_intensity": 0, "raman_active": true, "kinetic_energy": "O 70%, V 29%", "motion": "stretches V–O antisymmetrically"}, {"frequency_cm-1": 842, "symmetry": "B2 (∥ b)", "relative_intensity": 61, "raman_active": true, "kinetic_energy": "O 71%, V 28%", "motion": "stretches V–O antisymmetrically"}, {"frequency_cm-1": 842, "symmetry": "A1 (∥ c)", "relative_intensity": 0, "raman_active": true, "kinetic_energy": "O 98%", "motion": "stretches V–O symmetrically"}, {"frequency_cm-1": 850, "symmetry": "A2", "relative_intensity": null, "raman_active": true, "kinetic_energy": "O 64%, V 35%", "motion": "stretches V–O antisymmetrically"}, {"frequency_cm-1": 852, "symmetry": "B2 (∥ b)", "relative_intensity": 12, "raman_active": true, "kinetic_energy": "O 89%", "motion": "stretches V–O"}]}, "ground_state": {"method": "r²SCAN", "program": "dft", "energy_above_hull_meV_per_atom": 0, "magnetic_order": "none"}, "notes_on_the_results": {"notes": ["The second strongest line, at 801 cm⁻¹, is 86% as strong as the strongest, so a small error could make them change places.", "The Born charges, as means over directions and each element's atoms, are 1.11 for Li, 3.23 for V and −1.64 for O. A line's dipole needn't follow from the mean Born charges, since their principal values run from 0.81 to 1.34 for Li and from −3.01 to −0.85 for O."]}, "run_times": {"this_property": ["r²SCAN DFPT Γ-point phonons, permittivity and Born charges with their ground state (16 atoms, 72 k-points, further k-points of its own for the field's response): 19 s on 16 vCPUs (AMD EPYC)."]}}